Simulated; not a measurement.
{"film": "amorphous In–Zn oxide (In:Zn = 2:1)", "defect": "an oxygen vacancy", "method": "Plane-wave PAW DFT in VASP 6.6.1, with the potentials In_d, Ga_d_GW, Zn, O and H, at 450 eV, in a periodic amorphous cell of about 72 metal atoms, made self-consistent at the one k-point (¼, ¼, ¼). Each run begins with a rough one in PBEsol, which in a charged cell gives a BRMIX warning, as it starts from neutral atoms. Every run is a single point at a structure that r²SCAN relaxed in our DFT code, in a cell that a learned potential had quenched. A defect's structure is a minimum from a search about one site. It needn't be the lowest there, nor its charge the stable one. The cell has one defect for about 100 O, and a uniform background cancels any charge. Its O are matched to the perfect film's by the least movement, which also names any vacant site, and a distance from the defect is from the nearest of that site and its H. The O K edge is the absorption of X-rays by one O's 1s electron, in the dipole approximation, as the mean of three polarisations. The cell is made self-consistent, without spin, with a whole 1s electron or half of one taken from that O and from the cell, in the meta-GGA r²SCAN or LAK. With that density held, the empty levels are found at four special k-points. A line's energy is its level, plus the cost in total energy of the whole hole in the same functional, plus one constant for each method, which puts crystalline ZnO's highest peak at 537.6 eV, the median of seven published spectra, which span 1.1 eV. Lines are Gaussians, 1 eV wide at half height, and there are no vibrations or excitations of a second electron. Everything is for 528 to 548 eV. The edge is where the cross-section first reaches 0.25 Mb, the mean energy is weighted by it, and a peak is a maximum that stands out by 3% of the highest. An initial-state shift is the depth of r²SCAN's 1s level with no hole, less the mean in the perfect cell. For that, the levels of the half of the atoms that lie furthest from the defect are aligned with the perfect cell's. The O is the hydroxyl's, or at a vacancy the one within 4 Å whose level the vacancy changes most, up or down. It's compared with the O at the same site of the perfect film. A film's spectrum would be the mean over all its O. The initial-state shifts aren't corrected for the charged defect's periodic images or background. In, Ga and Zn count as bonded to O within 2.65, 2.35 and 2.5 Å, and to H within 2.45, 2.2 and 2.25, and H to O within 1.3.", "film's_making": "The film is modelled by 8 cubic, periodic and stoichiometric cells of 168 atoms, with no surface and no hydrogen of their own. A learned potential cooled each from a melt, at 30 K/ps from 1,900 to 700 K, at no pressure. Most compositions were cooled more slowly, but those like this one then tend to crystallise. r²SCAN relaxed the cells to zero pressure, though a cube keeps a shear stress of about 1 GPa, and aged them: it put a vacancy (neutral, and +2) or a proton at each O, or a hydride beside each metal atom, relaxed, undid that and relaxed again, and kept any form that was over 0.04 eV lower with no O–O or metal–metal bond. A wider search can still find lower ones. A sputtered or ALD film isn't made so, and its structure may differ.", "known_errors": "At three sites in r²SCAN with a whole hole, a 3×3×3 mesh in place of the four k-points changed the cross-section by 1% on average, and moved the edge and peaks by at most 0.1 eV, though a faint peak can come or go. No larger cell was tried, and no second code has repeated a spectrum.", "lab_check": "Six measured peaks of crystalline β-Ga₂O₃, In₂O₃ and Mg(OH)₂ were compared with our nearest ones. On the scale that we had fixed beforehand, from the highest peaks of ZnO and MgO, r²SCAN's with a whole hole were 1.0 eV off on average, or 30% of the peaks' spacing, which misses our bar of 15%. That matched different peaks of MgO, so after seeing the spectra we set the scale here on ZnO alone. On it the miss is 0.5 eV (15%) with a whole hole in either functional, which is no fresh test. Half a hole does as well on the oxides, but gives no separate first peak in the hydroxide. The heights weren't checked, and we found no measured spectrum of a film like these or of a defect.", "series": "O K edges: oxygen vacancies in amorphous In–Zn oxide (In:Zn = 2:1)", "cell": {"name": "cell 6, site 112", "atoms_with_no_defect": "In48 Zn24 O96", "side_Å": 13.01, "film's_density_g/cm³": 6.48}, "charge": "+2", "metals_about_the_vacant_site_in_the_perfect_film": "In2Zn", "atoms_within_4_Å_of_the_defect_or_described_below,_by_their_numbers_in_this_cell,_xyz_in_Å": "the vacant site: 0.00 0.00 0.00; Zn 63: 0.21 1.23 0.88; O 84: -0.07 -0.67 1.43; O 139: -1.34 1.52 -0.47; In 0: 1.12 -1.83 0.09; O 165: 0.29 -0.71 -2.50; Zn 58: -1.71 -1.78 1.16; O 127: 1.93 1.94 -0.05; O 103: -0.81 -2.72 -0.37; In 21: -0.93 1.07 -2.56; Zn 59: -3.01 0.44 -0.62; O 76: 3.17 -0.81 0.23; O 106: 1.27 1.55 2.63; O 131: -2.44 -0.43 -2.43; In 34: -1.30 -2.23 -2.47; O 137: -2.36 1.05 2.54; O 97: -3.42 -1.09 0.54; O 128: -0.27 3.35 1.60; In 44: -1.04 0.06 3.73; In 10: -2.32 2.87 1.38; O 147: 2.28 -3.03 -1.23", "about_this_form": ["A wider search in r²SCAN has since found a lower form at this site and charge."], "O": "atom 147", "is": "the most changed O within 4 Å", "neighbours_(and_how_many_O_each_metal_has)": "In at 2.07 Å (5 O), In at 2.13 Å (5 O), In at 2.17 Å (5 O), In at 2.42 Å (6 O)", "from_the_defect_Å": 3.99, "in_the_perfect_film": "In at 2.07 Å (5 O), In at 2.13 Å (6 O), In at 2.17 Å (5 O), In at 2.25 Å (5 O)", "moved_from_there_Å": 0.15, "initial-state_shift_in_r²SCAN_eV": -0.18, "of_which_the_change_from_the_perfect_film_eV": -0.41, "absorption_in_the_perfect_film": {"cross-section_in_Mb_at_every_0.5_eV_from_528_eV": {"r²SCAN, whole hole": "0.00 0.00 0.00 0.00 0.00 0.02 0.07 0.19 0.42 0.74 1.01 0.93 0.65 0.46 0.50 0.65 0.71 0.72 0.77 0.78 0.77 0.72 0.63 0.59 0.58 0.59 0.56 0.52 0.49 0.45 0.39 0.37 0.41 0.41 0.40 0.38 0.35 0.33 0.32 0.33 0.35", "r²SCAN, half a hole": "0.00 0.00 0.00 0.00 0.02 0.06 0.14 0.26 0.47 0.78 1.00 0.93 0.68 0.57 0.64 0.69 0.71 0.80 0.89 0.94 0.92 0.83 0.75 0.69 0.72 0.75 0.71 0.69 0.67 0.55 0.46 0.48 0.49 0.48 0.45 0.43 0.40 0.38 0.38 0.39 0.41", "LAK, whole hole": "0.00 0.00 0.00 0.00 0.00 0.02 0.08 0.21 0.43 0.74 0.97 0.87 0.62 0.46 0.51 0.64 0.68 0.70 0.75 0.76 0.75 0.68 0.58 0.54 0.54 0.56 0.55 0.51 0.49 0.45 0.39 0.37 0.40 0.40 0.39 0.37 0.35 0.33 0.32 0.32 0.34"}, "peaks_in_eV_(and_Mb)": {"r²SCAN, whole hole": "533.1 (1.02), 537.4 (0.78), 544.3 (0.42)", "r²SCAN, half a hole": "533.1 (1.01), 537.7 (0.94), 540.4 (0.75), 543.9 (0.49)", "LAK, whole hole": "533.1 (0.97), 537.3 (0.76), 544.2 (0.41)"}, "edge_eV": {"r²SCAN, whole hole": 531.65, "r²SCAN, half a hole": 531.46, "LAK, whole hole": 531.61}, "mean_energy_eV": {"r²SCAN, whole hole": 538.62, "r²SCAN, half a hole": 538.77, "LAK, whole hole": 538.62}}, "absorption_with_the_defect": {"cross-section_in_Mb_at_every_0.5_eV_from_528_eV": {"r²SCAN, whole hole": "0.00 0.00 0.00 0.00 0.02 0.07 0.18 0.40 0.71 0.85 0.72 0.55 0.39 0.37 0.53 0.66 0.73 0.88 1.00 0.94 0.85 0.76 0.68 0.61 0.52 0.46 0.44 0.43 0.43 0.40 0.38 0.38 0.36 0.31 0.29 0.32 0.35 0.33 0.32 0.34 0.36", "r²SCAN, half a hole": "0.00 0.00 0.00 0.02 0.06 0.13 0.26 0.49 0.78 0.86 0.75 0.56 0.43 0.49 0.58 0.63 0.74 0.98 1.10 1.09 1.05 0.94 0.86 0.77 0.68 0.62 0.58 0.58 0.57 0.51 0.49 0.46 0.39 0.34 0.36 0.39 0.37 0.36 0.38 0.41 0.41", "LAK, whole hole": "0.00 0.00 0.00 0.01 0.03 0.08 0.20 0.43 0.72 0.78 0.65 0.52 0.38 0.38 0.53 0.65 0.73 0.89 0.99 0.91 0.82 0.71 0.62 0.57 0.49 0.44 0.42 0.41 0.42 0.40 0.37 0.38 0.36 0.31 0.29 0.33 0.35 0.33 0.32 0.34 0.35"}, "peaks_in_eV_(and_Mb)": {"r²SCAN, whole hole": "532.4 (0.86), 537.0 (1.01)", "r²SCAN, half a hole": "532.4 (0.86), 537.1 (1.10)", "LAK, whole hole": "532.3 (0.79), 537.0 (0.99), 545.9 (0.35)"}, "edge_eV": {"r²SCAN, whole hole": 531.2, "r²SCAN, half a hole": 530.98, "LAK, whole hole": 531.13}, "mean_energy_eV": {"r²SCAN, whole hole": 538.38, "r²SCAN, half a hole": 538.5, "LAK, whole hole": 538.38}}, "change_from_the_perfect_film_eV": {"edge": {"r²SCAN, whole hole": -0.45, "r²SCAN, half a hole": -0.48, "LAK, whole hole": -0.47}, "mean energy": {"r²SCAN, whole hole": -0.24, "r²SCAN, half a hole": -0.27, "LAK, whole hole": -0.24}}, "run_times": ["r²SCAN ground state, with core levels and field gradients, in VASP, 2 runs (167 to 168 atoms): 589 to 739 s each on 16 vCPUs (Intel Xeon).", "r²SCAN single point with a core hole, and its absorption at that density, in VASP, 2 runs (167 to 168 atoms): 1,894 to 2,395 s each on 16 vCPUs (AMD EPYC, Intel Xeon).", "r²SCAN single point with half a core hole, and its absorption at that density, in VASP, 2 runs (167 to 168 atoms): 2,386 to 3,246 s each on 16 vCPUs (AMD EPYC).", "LAK single point with a core hole, and its absorption at that density, in VASP, 2 runs (167 to 168 atoms): 2,210 to 2,540 s each on 16 vCPUs (AMD EPYC, Intel Xeon).", "LAK ground state, with core levels and field gradients, in VASP, 2 runs (167 to 168 atoms): 692 to 744 s each on 16 vCPUs (AMD EPYC, Intel Xeon)."]}